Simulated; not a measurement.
{"formula": "YRu3Si2", "space_group": "P6/mmm", "property": "surface energy and work function", "of": {"face": "(1 1 -2 1)", "terminations": ["Ru, with YRu2Si2 at 1.10 Å beneath it as cut", "YRu2Si2, with Ru at 1.10 Å beneath it as cut"]}, "method": {"name": "r²SCAN on a slab", "program": "dft", "known_error": "In our r²SCAN tests on four faces of Fe and Ni, work functions were 0.25 to 1.0 eV too low, and Fe's mean surface energy matched measurement; other magnets' are untested."}, "notes": ["The slab was started in the crystal's magnetic order, and no other was tried at the face.", "The surface stress is rough: in our test on one face of a metal, it went from 0.8 to 1.9 N/m with the mesh and the thickness.", "The moments are sizes, for each element's outermost atoms, however deep those lie. Each is within a sphere whose radius is about 0.4 of its atom's shortest bond, so a change in that bond at the face changes the value by that alone.", "The slab's two sides differ, so its energy and stress are their means, and any pair of numbers is in the order of the terminations.", "The slab is bare and stoichiometric. A learned potential (PET-OMat) chose its cut and starting positions, from which r²SCAN relaxed it, with its middle held. A reconstruction may have been missed, and no other thickness was tried."], "caution": "The crystal's structure or ground state is in some doubt; see the notes after the results.", "structure": {"cell": {"a": 5.52, "c": 3.63}, "sites": [["Y", "1a", 0, 0, 0], ["Ru", "3g", 0.5, 0, 0.5], ["Si", "2c", "1/3", "2/3", 0]], "relaxed_in": "r²SCAN", "starting_structure": "a calculated one from the Materials Project", "slab": {"atoms": 30, "thickness_A": 11.0, "surface_cell": {"a": 6.61, "b": 6.61, "gamma": 92.7}}}, "values": {"mean_surface_energy_J_per_m2": 1.91, "work_function_eV": [4.48, 4.46], "mean_tensile_surface_stress_averaged_over_directions_N_per_m": 2.4, "outer_atoms_move_out_from_slab_middle_A": [{"Ru": -0.38}, {"Y": -0.3, "Si": 0.21, "Ru": -0.18}], "moment_within_spheres_of_topmost_atoms_μB": [{"Ru": 0.91}, {"Ru": 0.01}], "their_moment_within_spheres_in_the_crystal_μB": [{"Ru": 0.34}, {"Ru": 0.34}]}, "ground_state": {"method": "r²SCAN", "program": "dft", "energy_above_hull_meV_per_atom": 113, "magnetic_order": "ferromagnetic", "kind_of_order_is_decided_in_this_method": false}, "notes_on_the_results": {"notes": ["The cut breaks 18.4 Y–Ru (3.30 Å), 13.8 Ru–Si (2.42 Å), 9.2 Ru–Ru (2.76 Å), 9.2 Y–Si (3.19 Å) and 2.3 Y–Y (3.63 Å) bonds per nm², for the two new faces together.", "Another cut of this face gives 1.89 J/m².", "The remaining notes are on the crystal's structure and ground state.", "The magnetic order is undecided, since the lowest states are too close to rank with confidence. DFT often gives a metal weak moments that the real one lacks, so this one's may not be real.", "The ground state leaves out spin–orbit coupling, which is strong on Ru, and can change or remove the moments, and with them the order and any gap."]}, "run_times": {"this_property": ["The learned potential PET-OMat, first guess at the structure, which DFT may not use (6 atoms): 7 s on 4 vCPUs (Intel Xeon).", "The learned potential PET-OMat, screening and relaxations of candidate slabs, 3 runs (at most 96 atoms): from 48 s (1 face) to 4.4 min (11 faces) on 16 vCPUs (AMD EPYC), summing to 6.2 min.", "r²SCAN relaxation in a fixed cell, 6 runs (spin-polarised, cell with vacuum): from 19 s (18 atoms, 49 k-points, 4 steps) to 5.1 min (60 atoms, 16 k-points, 9 steps) on 16 vCPUs (AMD EPYC), summing to 12 min.", "r²SCAN single point, 10 runs (spin-polarised): from 28 s (18 atoms, 100 k-points, cell with vacuum) to 3.0 min (60 atoms, 36 k-points, cell with vacuum) on 16 vCPUs, summing to 15 min.", "r²SCAN single point, 2 runs (6 atoms, spin-polarised): 26 s (1,800 k-points) and 84 s (2,100 k-points) on 4 vCPUs (AMD EPYC).", "Together these used 8.8 vCPU-hours.", "These runs were for 6 cuts of its faces together."]}}